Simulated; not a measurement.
{"formula": "ScTaO4", "space_group": "P2/c", "property": "vacancy", "of": {"defect": "O vacancy", "site": ["O", "4g", 0.2824, 0.3932, 0.0646], "charge": 0}, "method": {"name": "r²SCAN supercell, relaxed in a fixed cell", "program": "dft", "known_error": "In 25 pure metals the vacancy's energy was 0.3 eV from the measured one on average and up to 1.1 eV off, and O's in twelve oxides 0.8 eV and up to 1.9; no alloy or metallic compound was checked, and of magnetic compounds only two oxides, whose O vacancies were 0.3 and 0.9 eV too high."}, "notes": ["It is in a supercell of 96 atoms that repeats every 11.2 Å.", "In the compound the chemical potential of O is at most its element's, and wherever it is lower, the vacancy costs less by as much.", "Only the neutral defect was calculated, though in a crystal with a gap a charged one may cost less.", "An element's sites are numbered in the order in which the structure lists them.", "The values leave out spin–orbit coupling.", "The remaining notes are on the crystal's structure and ground state.", "In a wide-gap oxide of Ti, V, Nb, Ta, Mo or W, the gap in r²SCAN is typically 0 to 15% below the measured edge of absorption, by our tests."], "caution": "The crystal's structure or ground state is in some doubt; see the notes after the results.", "structure": {"cell": {"a": 4.807, "b": 5.69, "c": 5.11, "beta": 91.42}, "sites": [["Sc", "2e", 0, 0.1771, 0.25], ["Ta", "2f", 0.5, 0.6778, 0.25], ["O", "4g", 0.2358, 0.1159, 0.5944], ["O", "4g", 0.2824, 0.3932, 0.0646]], "relaxed_in": "r²SCAN", "starting_structure": "a calculated one from the Materials Project"}, "values": {"formation_energy_with_its_atom_put_in_its_element_eV": 6.57, "the_same_with_no_atom_moved_eV": 6.66, "element_as": "O₂ molecules", "change_of_net_moment_muB": 0.0}, "ground_state": {"method": "r²SCAN", "program": "dft", "energy_above_hull_meV_per_atom": 0, "magnetic_order": "none"}, "notes_on_the_results": {"notes": ["Of the sites that DFT relaxed, the cheapest is O2.", "Relaxing moves the nearest atoms: 2 Ta by 0.01 Å inwards on average; 1 Sc by 0.01 Å outwards.", "The crystal's gap in r²SCAN is 4.66 eV, and the vacancy leaves 2.0 electrons in it, about 2.8 eV above the valence band.", "A learned potential (PET-OMat) gave DFT its first guesses, and found no other low minimum by pushing the atoms around this vacancy. Also relaxed: O1, 0.54 eV higher (its largest move is Ta's 0.09 Å and its highest filled level lies about 3.0 eV above the valence band).", "The remaining notes are on the crystal's structure and ground state.", "Learned potentials relaxed some other structures of this formula and put them higher, and DFT didn't calculate them, so one may still be lower."]}, "run_times": {"this_property": ["The learned potential PET-OMat, relaxations of a supercell with a vacancy (95 atoms, 2 defect positions): 54 s on 16 vCPUs (Intel Xeon).", "r²SCAN relaxation in a fixed cell, 3 runs (9 k-points): from 2.4 min (96 atoms, 4 steps) to 5.2 min (95 atoms, 9 steps) on 16 vCPUs (AMD EPYC), summing to 12 min.", "r²SCAN single point, 7 runs (95 atoms): from 35 s (9 k-points) to 5.4 min (9 k-points, spin-polarised) on 16 vCPUs, summing to 18 min.", "r²SCAN single point, 2 runs (12 atoms): 5 s (72 k-points) and 7 s (128 k-points) on 4 vCPUs (AMD EPYC).", "Together these used 8.4 vCPU-hours.", "Its runs, timed or not, include those on the perfect crystal, but not any shared ones behind its element's energy."]}}